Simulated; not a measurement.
{"formula": "NbSeS", "space_group": "P-6m2", "property": "relaxed structure and formation energy", "method": {"name": "r²SCAN+rVV10", "program": "dft", "known_error": "On layered crystals in our tests, it missed measured formation enthalpies by 0.08 eV per atom and volumes by 1.9% on average. Its competing phases and elements may have used any of our builds. Put on one zero, their energies agreed within 0.13 meV per atom in nine of ten, but about one magnetic run in fifty ended in another state."}, "notes": ["A learned potential took the relaxation's first steps, and DFT finished it. No distortion of lower symmetry was looked for, except any that an order of spins or orbitals brings, so the crystal may be unstable against one.", "The hull is built from a list of measured and predicted phases of these elements, in the same method. Most of those were relaxed by a learned potential and then loosely by DFT, which in a few left the potential's cell as it was.", "In our tests the cohesive energies of 22 transition metals missed by 0.4 eV per atom on average, and a compound carries its elements' errors in proportion.", "The states at the Fermi level are averaged over about 0.1 eV.", "A label such as Nb1 counts that element's sites, in the structure's order.", "The formation energy is relative to bcc Nb, trigonal Se and orthorhombic S₈.", "r²SCAN+rVV10 can give a metal moments that are too large, or that the real one lacks, and can choose the wrong order."], "caution": "Some of these results are doubtful; see the notes after them.", "structure": {"cell": {"a": 3.408, "c": 12.448}, "sites": [["Nb", "1a", 0, 0, 0], ["Nb", "1b", 0, 0, 0.5], ["Se", "2h", "1/3", "2/3", 0.1356], ["S", "2i", "2/3", "1/3", 0.3766]], "relaxed_in": "r²SCAN+rVV10", "before_relaxation": {"source": "a calculated one from the Open Quantum Materials Database", "space_group": "P-6m2", "cell": {"a": 3.409, "c": 12.581}, "sites": [["Nb", "1a", 0, 0, 0], ["Nb", "1b", 0, 0, 0.5], ["Se", "2h", "1/3", "2/3", 0.1361], ["S", "2i", "2/3", "1/3", 0.377]]}}, "values": {"formation_energy_eV_per_atom": -1.109, "energy_above_hull_meV_per_atom": 19, "cohesive_energy_eV_per_atom": 5.29, "band_gap_eV": 0.0, "states_at_fermi_level_per_eV_per_atom": 0.46, "unenhanced_sommerfeld_coefficient_mJ_per_K2_per_mol_of_atoms": 1.08, "density_g_per_cm3": 5.41, "volume_Å3_per_atom": 20.87, "magnetic_order": "ferromagnetic", "kind_of_order_is_decided_in_this_method": false, "net_moment_μB_per_formula_unit": 0.8, "dimensions_of_bonding": 2, "is_polar": false, "nearest_neighbours_Å": {"Nb–S": 2.5, "Nb–Se": 2.59}, "neighbours": {"Nb1": "6 Se at 2.59 Å and 6 Nb at 3.41 Å [NbSe₆ trigonal prism]", "Nb2": "6 S at 2.50 Å and 6 Nb at 3.41 Å [NbS₆ trigonal prism]", "Se": "3 Nb at 2.59 Å", "S": "3 Nb at 2.50 Å"}, "lowest_mixture_of_other_formulas": [{"formula": "Nb3S5", "space_group": "P1", "share_of_atoms": 0.533, "formation_energy_eV_per_atom": -1.335, "structure_is_from": "the Materials Project"}, {"formula": "NbSe3", "space_group": "P2_1/m", "share_of_atoms": 0.267, "formation_energy_eV_per_atom": -0.801, "structure_is_from": "the Materials Project"}, {"formula": "NbSe2", "space_group": "P6_3/mmc", "share_of_atoms": 0.2, "formation_energy_eV_per_atom": -1.009, "structure_is_from": "the Materials Project"}], "energy_above_that_mixture_meV_per_atom": 19}, "notes_on_the_results": {"notes": ["Through its 6 Se, Nb1 shares edges with 6 Nb. Through its 6 S, Nb2 shares edges with 6 Nb.", "The strongest bonds, judged by their lengths, form layers, and the shortest contact between those is Se–S at 3.59 Å.", "Another structure of this formula, one from the Materials Project in space group P-3m1, lies 7 meV per atom below the crystal. That structure has a formation energy of −1.116 eV per atom and 20.9 Å³ per atom, and is listed with 6 atoms in its primitive cell. On its own mesh of k-points, that structure's gap is zero in r²SCAN+rVV10 (a full calculation may find another magnetic order, and a gap that differs by about 1 eV).", "The magnetic order is undecided, since the lowest states are too close to rank with confidence."]}, "run_times": {"relaxation_and_ground_state": ["The learned potential PET-MAD, first guess at the structure, which DFT may not use (6 atoms): 12 s on 4 vCPUs (AMD EPYC).", "r²SCAN+rVV10 single point, 6 runs (6 atoms): from 7 s (300 k-points, light settings) to 18 s (400 k-points, spin-polarised, light settings) on 4 vCPUs (Intel Xeon), summing to 77 s.", "r²SCAN+rVV10 single point, 7 runs (spin-polarised, light settings): from 6 s (12 atoms, 200 k-points) to 50 s (24 atoms, 108 k-points) on 16 vCPUs, summing to 3.1 min.", "r²SCAN+rVV10 relaxation, 7 runs (spin-polarised): from 15 s (6 atoms, 363 k-points, 6 steps) to 94 s (24 atoms, 108 k-points, 6 steps) on 16 vCPUs (Intel Xeon), summing to 5.5 min.", "r²SCAN+rVV10 single point with band energies, 2 runs (6 atoms, 1,024 k-points, spin-polarised): 21 s (bands at 180 k-points) and 21 s (bands at 38 k-points) on 16 vCPUs (Intel Xeon).", "Together these used 2.6 vCPU-hours."]}}